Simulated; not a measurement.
{"material": "amorphous SiO₂/largely crystalline HfO₂ with an oxide layer of 75% Ta and 25% Sr", "family": "dipole layers between amorphous silica and largely crystalline hafnia", "design": {"dopant": "Ta", "codopant": "Sr", "share": 25}, "added_cations_1e14_per_cm2": {"Sr": 1.81, "Ta": 5.44}, "method": "Learned potentials made this structure. NEP89 quenched the two films, and PET-MAD relaxed them, and then, with every mass set to 25 u, melted the middle of the stack at 5000 K, held it at 3200 K for 4.5 ps, cooled it to 1400 K in 9 ps and then to 100 K, and relaxed it. r²SCAN at 500 eV (PAW, Γ point, dipole correction) then relaxed it for up to 12 steps, towards 0.12 eV/Å. Atoms tagged 0 stayed where the potentials put them, and those tagged 2 moved as one body. The undoped stacks' and crystalline oxides' values were calculated beforehand in the DFT code, with the same PAW files. A threshold shift is the vacuum step of a blank, which is the same stack with a layer of HfO₂, less this stack's.", "check_against_measurements": "This method missed its check: for six elements, differences between mean shifts were 0.32 V off, where 0.25 was allowed and predicting no change gives 0.44. That supports a large change's direction, and not its size. The other quantities are unchecked. Measured with Sr alone, in other stacks: the most negative of five caps of unknown dose (Kirsch et al., Applied Physics Letters, 2008), whose shifts were 0.25 to 0.6 V in size (Sivasubramani et al., VLSI Symposium 2007).", "limits": "There is no silicon channel, gate metal or fixed charge, and the layer was put at the interface by hand. The potentials have no explicit long-range electrostatics. PET-MAD's energies favour large dipoles more than r²SCAN's do, so it probably exaggerates differences between layers. The slab's free faces can set its gap. The melt's height is fixed by an assumed volume for each oxide, which the added thickness mostly repeats.", "note": "This is one small glass. Its step scatters from glass to glass by 0.6 to 1.2 V, depending on the layer, so only the mean of many is a prediction. A state's shares are as the DFT code divides it among the atoms, and another division would give other shares.", "zero_of_the_shifts": "The blank only adds HfO₂ to HfO₂, which should shift nothing, yet its vacuum step lies 0.26 ± 0.05 V from that of the stack with no layer, for an unknown cause. So the zero of these shifts is unsure by about that much, and those from the blank were mostly more negative than the measured ones.", "threshold_shift_of_all_cells_V": {"mean": -0.465, "standard_error": 0.065, "cells": 127, "mean_from_the_stack_with_no_layer": -0.205}, "r2SCAN": {"vacuum_step_hafnia_less_silica_eV": -1.195, "slab_gap_eV": 3.923, "highest_filled_state_shares": {"O": 0.96, "Si": 0.0, "Hf": 0.02, "Sr": 0.01, "Ta": 0.01}, "lowest_empty_state_shares": {"O": 0.37, "Si": 0.0, "Hf": 0.12, "Sr": 0.0, "Ta": 0.51}, "threshold_shift_V": -0.095, "largest_force_left_eV_per_angstrom": 0.222, "dopants": {"Sr": {"effective_coordination_number": 3.46, "oxygen_bond_angstrom": 2.478, "share_of_its_oxygens_on_Si": 0.17, "share_of_its_oxygens_on_Hf": 0.0}, "Ta": {"effective_coordination_number": 4.93, "oxygen_bond_angstrom": 1.936, "share_of_its_oxygens_on_Si": 0.04, "share_of_its_oxygens_on_Hf": 0.64}}, "Si_O_Si_bridges": 47, "oxygens_on_one_Si": 2, "O_O_bonds": 0}, "structure_from_the_learned_potentials": {"cell_angstrom": [10.5, 10.5, 30.0], "elements": "O Si O Si O O O Si Si Si Si O O O O O O O Si O O O O O O O O Si Si O O O Si Si Si Si O O O O O Si O Si Si O O Si O O O Si Si Si O O Si O O O O O O O O O O Si Si O O Si O O O Hf Hf O O O O Hf Hf O O Hf O O O Hf Hf O Hf O O O O O O Hf Hf Hf O Hf Hf O O O O O O O O O Hf Hf Hf O O O O Hf Hf O O O Hf O O Hf O Hf Hf O Hf O O O O Hf O O O O O O Sr O O Ta O O Ta O O O Ta O O O O Sr Ta O O Ta Ta O O", "tags": "0001110010001000011100110010001011000011000011100001111111001111101111101221112211222212211111211122221112111111111222212222221111212121221222221111111111111111111111111", "positions_angstrom": [[5.39, 8.342, 5.979], [2.246, 3.444, 6.062], [2.34, 6.485, 8.046], [3.54, 9.006, 11.0], [9.036, 5.3, 10.815], [6.266, 9.238, 12.976], [1.194, 2.421, 5.345], [0.856, 8.887, 6.561], [7.669, 4.629, 10.233], [4.861, 2.137, 6.677], [2.404, 6.354, 6.417], [0.125, 1.775, 7.67], [9.709, 9.461, 10.49], [1.341, 10.381, 6.123], [5.27, 7.155, 8.294], [6.27, 3.005, 6.689], [5.158, 4.375, 8.537], [3.043, 3.841, 9.892], [1.93, 1.168, 11.258], [5.581, 6.704, 13.017], [3.773, 2.955, 5.77], [7.704, 4.504, 8.573], [8.699, 10.364, 12.778], [8.513, 8.919, 15.637], [3.962, 6.274, 6.049], [1.108, 8.76, 8.158], [2.475, 8.076, 10.235], [6.443, 4.4, 7.542], [5.823, 9.786, 6.592], [7.312, 9.922, 6.003], [7.292, 10.398, 10.613], [1.628, 7.661, 5.822], [5.398, 5.322, 12.195], [6.308, 2.711, 11.789], [0.986, 2.712, 8.65], [5.941, 8.342, 9.15], [6.418, 5.698, 6.55], [5.719, 9.681, 8.221], [3.124, 0.077, 10.984], [0.002, 8.47, 12.88], [4.353, 1.982, 8.228], [0.433, 1.247, 6.166], [5.031, 0.62, 6.119], [8.786, 10.09, 6.556], [10.09, 9.755, 12.083], [5.027, 8.643, 10.435], [3.677, 8.549, 12.531], [1.553, 7.498, 9.06], [9.752, 8.802, 6.293], [9.444, 0.815, 5.704], [1.853, 4.984, 5.727], [2.623, 4.047, 11.453], [0.084, 5.159, 10.319], [5.016, 8.219, 13.372], [0.725, 0.453, 12.059], [2.456, 2.526, 12.051], [7.167, 10.412, 12.256], [5.133, 2.621, 10.668], [0.121, 3.906, 9.297], [8.699, 10.322, 8.171], [7.544, 8.202, 9.378], [6.352, 5.447, 10.837], [3.796, 5.017, 12.044], [0.365, 6.608, 9.671], [1.456, 1.681, 9.8], [2.088, 3.343, 7.661], [1.192, 4.837, 11.48], [8.364, 9.631, 9.62], [4.408, 3.18, 9.326], [7.613, 3.149, 10.921], [6.476, 1.344, 12.607], [5.295, 6.881, 6.692], [6.062, 5.937, 19.211], [7.886, 0.52, 24.651], [7.558, 9.27, 22.838], [4.654, 5.671, 20.635], [5.062, 6.062, 17.369], [8.957, 4.114, 20.685], [10.326, 0.525, 24.6], [5.029, 9.276, 22.642], [3.679, 7.582, 20.592], [2.093, 4.144, 18.828], [1.195, 4.02, 23.126], [2.635, 4.018, 24.653], [5.076, 7.524, 24.6], [9.031, 5.77, 24.226], [8.179, 2.288, 19.333], [7.886, 4.02, 24.655], [2.308, 2.27, 22.839], [9.993, 2.279, 20.467], [7.442, 7.541, 19.479], [3.133, 2.265, 19.03], [7.503, 4.221, 19.181], [6.201, 0.552, 20.977], [2.636, 0.519, 24.653], [5.881, 4.061, 17.707], [0.591, 3.913, 17.6], [0.933, 0.455, 21.037], [7.558, 2.271, 22.839], [3.78, 5.769, 24.228], [3.781, 9.268, 24.226], [6.445, 4.021, 23.128], [1.003, 7.583, 20.983], [10.127, 5.8, 20.474], [10.113, 9.189, 20.518], [2.308, 9.27, 22.838], [3.581, 4.019, 20.757], [6.177, 7.67, 21.042], [6.14, 3.951, 20.854], [0.927, 3.907, 20.684], [3.456, 9.49, 18.743], [5.634, 1.731, 18.819], [0.454, 1.574, 18.836], [8.893, 0.411, 20.715], [4.643, 2.285, 20.572], [1.194, 0.52, 23.127], [9.032, 2.27, 24.228], [10.326, 4.025, 24.597], [10.28, 2.277, 22.642], [7.845, 0.524, 17.459], [7.886, 7.52, 24.652], [1.195, 7.52, 23.125], [9.031, 9.27, 24.227], [2.635, 7.518, 24.651], [10.279, 9.279, 22.641], [10.279, 5.779, 22.641], [4.78, 9.356, 20.496], [6.651, 7.469, 17.39], [6.198, 9.413, 19.018], [2.306, 7.596, 19.122], [2.308, 5.768, 22.838], [2.083, 0.494, 19.359], [6.445, 7.52, 23.127], [3.602, 0.507, 20.833], [6.444, 0.519, 23.126], [0.212, 5.413, 15.181], [7.558, 5.769, 22.84], [10.326, 7.525, 24.597], [8.959, 7.528, 20.864], [3.78, 2.269, 24.228], [5.03, 2.276, 22.644], [5.076, 4.024, 24.599], [5.076, 0.521, 24.599], [5.029, 5.778, 22.643], [5.799, 5.506, 15.582], [5.668, 9.947, 16.174], [10.364, 0.178, 16.183], [0.949, 9.21, 18.951], [5.969, 3.924, 12.866], [3.705, 9.293, 16.412], [8.292, 4.281, 14.696], [1.022, 6.027, 19.002], [7.477, 0.501, 19.38], [3.52, 5.691, 18.858], [1.989, 9.457, 15.941], [8.619, 5.921, 18.999], [10.023, 3.962, 16.023], [3.395, 3.816, 17.069], [3.586, 0.814, 16.801], [10.414, 2.351, 15.302], [3.588, 7.521, 17.275], [9.3, 6.954, 14.122], [4.538, 2.356, 17.249], [4.445, 8.303, 14.877], [5.72, 2.435, 15.71], [7.21, 9.289, 16.855], [6.841, 3.977, 15.794], [8.602, 9.181, 18.918], [8.266, 3.942, 17.157]]}, "structure_after_r2SCAN": {"cell_angstrom": [10.5, 10.5, 30.0], "elements": "O Si O Si O O O Si Si Si Si O O O O O O O Si O O O O O O O O Si Si O O O Si Si Si Si O O O O O Si O Si Si O O Si O O O Si Si Si O O Si O O O O O O O O O O Si Si O O Si O O O Hf Hf O O O O Hf Hf O O Hf O O O Hf Hf O Hf O O O O O O Hf Hf Hf O Hf Hf O O O O O O O O O Hf Hf Hf O O O O Hf Hf O O O Hf O O Hf O Hf Hf O Hf O O O O Hf O O O O O O Sr O O Ta O O Ta O O O Ta O O O O Sr Ta O O Ta Ta O O", "tags": "0001110010001000011100110010001011000011000011100001111111001111101111101221112211222212211111211122221112111111111222212222221111212121221222221111111111111111111111111", "positions_angstrom": [[5.39, 8.342, 5.979], [2.246, 3.444, 6.062], [2.34, 6.485, 8.046], [3.546, 8.964, 11.056], [9.059, 5.271, 10.826], [6.422, 9.154, 12.737], [1.194, 2.421, 5.345], [0.856, 8.887, 6.561], [7.698, 4.592, 10.221], [4.861, 2.137, 6.677], [2.404, 6.354, 6.417], [0.125, 1.775, 7.67], [9.764, 9.367, 10.474], [1.341, 10.381, 6.123], [5.27, 7.155, 8.294], [6.27, 3.005, 6.689], [5.158, 4.375, 8.537], [3.062, 3.856, 9.9], [1.966, 1.192, 11.242], [5.681, 6.615, 12.962], [3.773, 2.955, 5.77], [7.704, 4.504, 8.573], [8.804, 10.282, 12.755], [9.651, 8.503, 15.488], [3.962, 6.274, 6.049], [1.108, 8.76, 8.158], [2.457, 8.051, 10.28], [6.443, 4.4, 7.542], [5.823, 9.786, 6.592], [7.312, 9.922, 6.003], [7.416, 10.466, 10.559], [1.628, 7.661, 5.822], [5.455, 5.247, 12.166], [6.357, 2.653, 11.743], [0.986, 2.712, 8.65], [5.941, 8.342, 9.15], [6.418, 5.698, 6.55], [5.719, 9.681, 8.221], [3.108, 0.033, 11.065], [0.396, 8.614, 12.858], [4.353, 1.982, 8.228], [0.433, 1.247, 6.166], [5.031, 0.62, 6.119], [8.786, 10.09, 6.556], [10.193, 9.758, 12.03], [5.006, 8.635, 10.418], [3.803, 8.507, 12.591], [1.553, 7.498, 9.06], [9.752, 8.802, 6.293], [9.444, 0.815, 5.704], [1.853, 4.984, 5.727], [2.653, 4.061, 11.462], [0.097, 5.156, 10.307], [5.249, 8.156, 13.266], [0.692, 0.568, 12.006], [2.479, 2.541, 12.043], [7.292, 10.394, 12.189], [5.153, 2.575, 10.649], [0.121, 3.906, 9.297], [8.699, 10.322, 8.171], [7.545, 8.204, 9.391], [6.378, 5.396, 10.793], [3.842, 4.996, 12.051], [0.356, 6.607, 9.661], [1.531, 1.684, 9.767], [2.088, 3.343, 7.661], [1.212, 4.876, 11.483], [8.414, 9.604, 9.604], [4.419, 3.174, 9.327], [7.658, 3.097, 10.868], [6.573, 1.298, 12.57], [5.295, 6.881, 6.692], [7.702, 5.658, 19.245], [9.671, 0.258, 24.669], [9.343, 9.008, 22.856], [6.293, 5.298, 20.691], [6.553, 5.797, 17.481], [10.606, 3.826, 20.676], [12.112, 0.263, 24.618], [6.815, 9.014, 22.66], [5.419, 7.255, 20.638], [3.447, 3.752, 18.64], [2.981, 3.758, 23.144], [4.42, 3.756, 24.671], [6.862, 7.262, 24.618], [10.817, 5.508, 24.244], [9.961, 2.007, 19.161], [9.671, 3.758, 24.673], [4.094, 2.008, 22.857], [11.702, 2.054, 20.525], [9.139, 7.275, 19.458], [4.926, 2.178, 19.17], [9.162, 3.926, 19.152], [7.973, 0.249, 20.964], [4.421, 0.257, 24.671], [7.308, 3.776, 17.744], [2.015, 3.78, 17.275], [2.657, 0.257, 21.022], [9.343, 2.009, 22.857], [5.566, 5.507, 24.246], [5.567, 9.006, 24.244], [8.231, 3.759, 23.146], [2.722, 7.253, 21.013], [11.796, 5.522, 20.505], [11.784, 8.979, 20.561], [4.093, 9.008, 22.856], [5.365, 3.678, 21.143], [7.962, 7.477, 21.045], [7.885, 3.639, 20.815], [2.608, 3.74, 20.754], [5.103, 9.098, 18.824], [7.346, 1.443, 18.815], [2.433, 1.778, 18.954], [10.627, 0.232, 20.701], [6.405, 2.025, 20.632], [2.98, 0.258, 23.145], [10.817, 2.008, 24.246], [12.112, 3.763, 24.615], [12.066, 2.015, 22.66], [9.32, 0.11, 17.338], [9.672, 7.258, 24.67], [2.981, 7.258, 23.143], [10.816, 9.008, 24.245], [4.421, 7.256, 24.669], [12.065, 9.017, 22.659], [12.065, 5.517, 22.659], [6.502, 9.037, 20.508], [8.134, 7.175, 17.41], [7.834, 9.143, 18.943], [3.921, 7.259, 19.272], [4.093, 5.506, 22.856], [3.851, 0.278, 19.352], [8.231, 7.258, 23.145], [5.345, 0.22, 20.79], [8.23, 0.257, 23.144], [1.412, 5.09, 14.8], [9.344, 5.507, 22.858], [12.112, 7.263, 24.615], [10.678, 7.255, 20.845], [5.566, 2.007, 24.246], [6.816, 2.014, 22.662], [6.861, 3.762, 24.617], [6.862, 0.259, 24.617], [6.815, 5.516, 22.661], [7.142, 5.25, 15.62], [6.847, 9.547, 16.111], [11.565, -0.351, 15.213], [2.653, 8.984, 19.103], [6.036, 3.858, 12.812], [4.891, 9.034, 16.593], [9.472, 3.937, 14.526], [2.6, 5.713, 18.963], [9.174, 0.244, 19.324], [5.091, 5.278, 18.968], [3.144, 9.317, 16.316], [10.26, 5.621, 18.995], [11.359, 3.672, 15.792], [4.791, 3.436, 17.02], [4.949, 0.506, 17.185], [11.689, 2.027, 15.119], [5.012, 7.182, 17.299], [10.315, 6.555, 13.894], [6.019, 2.074, 17.374], [5.08, 8.308, 14.829], [7.104, 2.114, 15.753], [8.451, 9.001, 16.775], [8.162, 3.699, 15.794], [10.262, 8.991, 19.049], [9.695, 3.757, 17.025]]}, "run_times": ["melt and quench of 2 cells with the learned potential PET-MAD, 64 runs (169 atoms): 2,132 to 3,980 s each on 4 vCPUs (AMD EPYC, Intel Xeon).", "r²SCAN relaxation, 128 runs (169 atoms): 130 to 752 s each on 16 vCPUs (AMD EPYC, Intel Xeon).", "HSE06 single point, 4 runs (169 atoms): 419 to 652 s each on 16 vCPUs (AMD EPYC)."]}